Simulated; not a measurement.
{"formula": "LiTl2AsF6", "space_group": "Fm-3m", "property": "relaxed structure and formation energy", "method": {"name": "r²SCAN", "program": "our DFT code", "known_error": "On oxides and halides in our tests, it missed measured formation enthalpies by 0.07 eV per atom and volumes by 1% on average. Its competing phases and elements may have used any of our builds. Put on one zero, their energies agreed within 0.13 meV per atom in nine of ten, but about one magnetic run in fifty ended in another state."}, "notes": ["A learned potential took the relaxation's first steps, and DFT finished it. No distortion of lower symmetry was looked for, except any that an order of spins or orbitals brings, so the crystal may be unstable against one.", "The values with spin–orbit coupling rest on a further run, with no atom moved. All the others leave it out. In our tests on six compounds, our DFT code and VASP differed by 0.01 eV per atom on average in the coupling's effect on the formation energy.", "The hull is built from a list of measured and predicted phases of these elements, in the same method. Most of those were relaxed by a learned potential and then loosely by DFT, which in a few left the potential's cell as it was.", "Without spin–orbit coupling, which lowers free atoms of Tl, Pb, Bi and Po, the cohesive energy is too high.", "The formation energy is relative to bcc Li, hcp Tl, black As (not its usual form) and F₂ molecules.", "Our list of phases has no other structure of this formula, so none was compared.", "Without spin–orbit coupling, the gap in r²SCAN of a halide of Tl or Pb is typically about 10% too narrow.", "With spin–orbit coupling a gap in r²SCAN is usually too narrow, so it needn't be nearer the real one than the gap without."], "structure": {"cell": {"a": 8.381}, "sites": [["Li", "4a", 0, 0, 0], ["Tl", "8c", 0.25, 0.25, 0.25], ["As", "4b", 0.5, 0.5, 0.5], ["F", "24e", 0.2528, 0, 0]], "relaxed_in": "r²SCAN", "before_relaxation": {"source": "a calculated one from the Alexandria database", "space_group": "Fm-3m", "cell": {"a": 8.535}, "sites": [["Li", "4a", 0, 0, 0], ["Tl", "8c", 0.25, 0.25, 0.25], ["As", "4b", 0.5, 0.5, 0.5], ["F", "24e", 0.2549, 0, 0]]}}, "values": {"formation_energy_eV_per_atom": -2.224, "energy_above_hull_meV_per_atom": 89, "cohesive_energy_eV_per_atom": 3.61, "band_gap_eV": 4.41, "gap_is_direct": false, "least_direct_gap_eV": 4.43, "density_g_per_cm3": 6.82, "volume_Å3_per_atom": 14.72, "magnetic_order": "none", "formation_energy_with_spin_orbit_eV_per_atom": -2.184, "band_gap_with_spin_orbit_eV": 4.21, "least_direct_gap_with_spin_orbit_eV": 4.23, "dimensions_of_bonding": 3, "is_polar": false, "nearest_neighbours_Å": {"As–F": 2.07, "Li–F": 2.12, "Tl–F": 2.96}, "neighbours": {"Li": "6 F at 2.12 Å [LiF₆ octahedron]", "Tl": "12 F at 2.96 Å [TlF₁₂ cuboctahedron]", "As": "6 F at 2.07 Å [AsF₆ octahedron]", "F": "1 As at 2.07 Å, 1 Li at 2.12 Å and 4 Tl at 2.96 Å"}, "shortest_distances_of_other_pairs_Å": {"Li–Tl": 3.63}, "lowest_mixture_of_other_formulas": [{"formula": "TlAsF4", "space_group": "P2_1/c", "share_of_atoms": 0.6, "formation_energy_eV_per_atom": -2.171, "structure_is_by_analogy": true}, {"formula": "LiF", "space_group": "Fm-3m", "share_of_atoms": 0.2, "formation_energy_eV_per_atom": -3.171, "structure_is_from": "the Materials Project"}, {"formula": "TlF", "space_group": "Pbcm", "share_of_atoms": 0.2, "formation_energy_eV_per_atom": -1.882, "structure_is_from": "the Materials Project"}], "energy_above_that_mixture_meV_per_atom": 89}, "notes_on_the_results": {"notes": ["Through its 6 F, Li shares faces with 8 Tl, and corners with 6 As. Through its 12 F, Tl shares faces with 4 Li, 6 Tl and 4 As, and corners with 12 Tl. Through its 6 F, As shares faces with 8 Tl, and corners with 6 Li.", "No moments survive from a start with parallel spins.", "The band gap is indirect, from X to W. The least direct gap lies at W."]}, "run_times": {"relaxation_and_ground_state": ["The learned potential PET-MAD, first guess at the structure, which DFT may not use (10 atoms): 14 s on 4 vCPUs (AMD EPYC).", "Our DFT code, r²SCAN single point, 2 runs (10 atoms, 4×4×4 k-mesh): 5 s and 10 s (spin-polarised) on 4 vCPUs (Intel Xeon).", "Our DFT code, r²SCAN relaxation, 2 runs (10 atoms): 8 s (7×7×7 k-mesh, 2 steps) and 10 s (4×4×4 k-mesh, 6 steps) on 4 vCPUs (Intel Xeon).", "Our DFT code, r²SCAN single point with band energies, 2 runs (10 atoms, 4×4×4 k-mesh): 6 s (bands at 24 k-points) and 8 s (bands at 34 k-points) on 4 vCPUs (Intel Xeon).", "Our DFT code, r²SCAN+SOC single point with band energies (10 atoms, 4×4×4 k-mesh, bands at 9 k-points): 12 s on 4 vCPUs (Intel Xeon).", "Our DFT code, r²SCAN+SOC single point with band energies (10 atoms, 4×4×4 k-mesh, with a search for the band edges over many further k-points): 7 s on 16 vCPUs (Intel Xeon).", "Together these used 6.7 vCPU-minutes."]}}